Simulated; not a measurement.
{"formula": "ThOS", "space_group": "P4/nmm", "property": "relaxed structure and ground state", "method": {"name": "r²SCAN0", "program": "dft", "in_general": "The crystal is relaxed with density functional theory in a plane-wave PAW code, using r²SCAN0, a hybrid of r²SCAN with a quarter of exact exchange, with spin. DFT starts from a learned potential's guess (PET-MAD or PET-OMat) where that lies near the starting structure, and from the starting structure too where the guess goes far. A few collinear magnetic orders are tried wherever a moment survives, and the relaxation keeps the starting symmetry unless such an order lowers it. All this is at 0 K, for perfectly ordered crystals, without zero-point energy, spin–orbit coupling, a Hubbard U or long-range dispersion forces. Here r²SCAN relaxes each crystal first and searches its magnetic orders. r²SCAN0 then relaxes it again on a coarser k-mesh, and its energy is corrected to the usual mesh by the change that r²SCAN shows between the two. In HSE06, where we tested it, that leaves an error of about 2 meV per atom in an insulator, and up to 20 in a metal. Where both functionals give a crystal no moments and a gap of over 0.15 eV, and r²SCAN shows that the coarser mesh displaces its structure, that is corrected in the same way.", "caveats": ["r²SCAN0 is meant for wide gaps. In our tests, those that it put under 5 eV were 0.8 eV too wide on average."]}, "notes": ["Thorium has no stable isotope, so this crystal is radioactive."], "values": {"volume_Å3_per_atom": 17.68, "density_g_per_cm3": 8.77, "formation_energy_eV_per_atom": -3.489, "band_gap_eV": 3.01, "least_direct_gap_eV": 3.01, "magnetic_order": "none"}, "structure": {"origin_choice": 2, "cell": {"a": 3.963, "c": 6.753}, "sites": [["Th", "2c", 0.25, 0.25, 0.1991], ["O", "2a", 0.75, 0.25, 0], ["S", "2c", 0.25, 0.25, 0.6391]], "relaxed_in": "r²SCAN0", "starting_structure": "a measured one from the Crystallography Open Database", "before_relaxation": {"space_group": "P4/nmm", "origin_choice": 2, "cell": {"a": 3.958, "c": 6.747}, "sites": [["Th", "2c", 0.25, 0.25, 0.2008], ["O", "2a", 0.75, 0.25, 0], ["S", "2c", 0.25, 0.25, 0.6383]]}}, "measured": ["Measured at 100 K: a = 3.958 Å and c = 6.747 Å (Koscielski et al., Inorganic Chemistry, 2012; COD 4329799). The relaxed volume is 0.3% larger. In the measured cell, the relaxed fractional coordinates put every atom within 0.02 Å of its measured place."], "notes_on_the_results": {"notes": ["Relaxed ThOS: space group P4/nmm, 6 atoms in the primitive cell, 17.68 Å³ per atom, 8.77 g/cm³", "Neighbours: Th has 4 O at 2.39 Å and 5 S (1 at 2.97 and 4 at 3.01 Å) [1 more S at 3.78 Å]. O has 4 Th at 2.39 Å. S has 5 Th (1 at 2.97 and 4 at 3.01 Å). The shortest Th–Th distance is 3.88 Å.", "Formation energy: −3.489 eV per atom, from fcc Th (space group Fm-3m), O₂ molecules and orthorhombic S₈ (space group Fddd).", "Magnetism: no moments.", "r²SCAN had relaxed the crystal to 17.85 Å³ per atom.", "Band gap (r²SCAN0): 3.01 eV, direct, at Γ. On this structure r²SCAN's gap is 1.51 eV, and direct. r²SCAN0 is meant for wide gaps. In our tests, those that it put under 5 eV were 0.8 eV too wide on average."]}, "run_times": {"this_calculation": ["r²SCAN single point, 4 runs (6 atoms): from 4 s (75 k-points) to 15 s (384 k-points) on 4 vCPUs (Intel Xeon), summing to 32 s.", "r²SCAN relaxation (6 atoms, 96 k-points, 7 steps): 8 s on 4 vCPUs (Intel Xeon).", "r²SCAN0 relaxation (6 atoms, 75 k-points, 6 steps): 19 s on 16 vCPUs (Intel Xeon).", "r²SCAN single point with band energies, 2 runs (6 atoms, 96 k-points): 5 s (bands at 3 k-points) and 7 s (bands at 78 k-points) on 4 vCPUs (Intel Xeon).", "r²SCAN0 single point (6 atoms, 108 k-points): 8 s on 16 vCPUs (Intel Xeon).", "Together these used 11 vCPU-minutes."]}}